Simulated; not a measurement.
{"material": "amorphous SiO₂/largely crystalline HfO₂ with an oxide layer of 50% Ga and 50% Sc, at 3.6×10¹⁴ cations/cm²", "family": "thinner and thicker dipole layers between amorphous silica and largely crystalline hafnia", "design": {"dopant": "Sc", "codopant": "Ga", "share": 50, "cations": 4}, "added_cations_1e14_per_cm2": {"Ga": 1.81, "Sc": 1.81}, "method": "Learned potentials made this structure. NEP89 quenched the two films, and PET-MAD relaxed them, and then, with every mass set to 25 u, melted the middle of the stack at 5000 K, held it at 3200 K for 4.5 ps, cooled it to 1400 K in 9 ps and then to 100 K, and relaxed it. r²SCAN at 500 eV (PAW, Γ point, dipole correction) then relaxed it for up to 12 steps, towards 0.12 eV/Å. Atoms tagged 0 stayed where the potentials put them, and those tagged 2 moved as one body. The undoped stacks' and crystalline oxides' values were calculated beforehand in the DFT code, with the same PAW files. A threshold shift is the vacuum step of a blank, which is the same stack with a layer of HfO₂, less this stack's. The blank's layer has as many cations as this one. What HSE06 adds to the blank is taken from a blank with eight. No cell was tested for whether bonds still join the silica to the hafnia.", "check_against_measurements": "At this dose the method failed its check. With La, Al and Y, mean shifts from the blank were 0.165 V off, where predicting no shift gives 0.166, though the three came out in the measured order. From the stack with no layer, which wasn't the check's zero, they were 0.05 V off. The measured values were interpolated or scaled from other doses, and the other elements and quantities are unchecked at this one. No measured shift was compared for Ga. Measured with Sc alone, in other stacks: −0.05 V for a whole film of its oxide, with fixed charge taken out (Adachi et al., ECS Transactions 11(4), 157, 2007).", "limits": "There is no silicon channel, gate metal or fixed charge, and the layer was put at the interface by hand. The potentials have no explicit long-range electrostatics. PET-MAD's energies favour large dipoles more than r²SCAN's do, so it probably exaggerates differences between layers. The slab's free faces can set its gap. The melt's height is fixed by an assumed volume for each oxide, which the added thickness mostly repeats.", "note": "This is one small glass. Its step scatters from glass to glass by 0.6 to 1.2 V, depending on the layer, so only the mean of many is a prediction. A state's shares are as the DFT code divides it among the atoms, and another division would give other shares.", "zero_of_the_shifts": "The blank only adds HfO₂ to HfO₂, which should shift nothing, yet its vacuum step lies 0.21 ± 0.05 V from that of the stack with no layer, for an unknown cause. So the zero of these shifts is unsure by about that much, and those from the blank were mostly more negative than the measured ones. This layer's mean shift is negative from the blank and positive from the stack with no layer, so the calculation doesn't show which way it moves a threshold.", "threshold_shift_of_all_cells_V": {"mean": -0.055, "standard_error": 0.077, "cells": 127, "mean_from_the_stack_with_no_layer": 0.153}, "r2SCAN": {"vacuum_step_hafnia_less_silica_eV": -1.254, "slab_gap_eV": 3.441, "highest_filled_state_shares": {"O": 0.94, "Si": 0.0, "Hf": 0.04, "Ga": 0.0, "Sc": 0.01}, "lowest_empty_state_shares": {"O": 0.44, "Si": 0.02, "Hf": 0.31, "Ga": 0.09, "Sc": 0.14}, "threshold_shift_V": -0.418, "largest_force_left_eV_per_angstrom": 0.107, "dopants": {"Ga": {"effective_coordination_number": 3.76, "oxygen_bond_angstrom": 1.831, "share_of_its_oxygens_on_Si": 0.62, "share_of_its_oxygens_on_Hf": 0.5}, "Sc": {"effective_coordination_number": 4.72, "oxygen_bond_angstrom": 2.038, "share_of_its_oxygens_on_Si": 0.3, "share_of_its_oxygens_on_Hf": 0.8}}, "Si_O_Si_bridges": 42, "oxygens_on_one_Si": 12, "O_O_bonds": 0}, "structure_from_the_learned_potentials": {"cell_angstrom": [10.5, 10.5, 28.0], "elements": "O Si O O O O O O O O O O O Si Si Si O O Si Si O O O O Si Si O Si Si O Si O Si O O O O Si O Si Si O O O Si O O O O O Si O O O O O O O Si O Si O Si O O Si Si Si Si O O O Hf O O Hf Hf O O O O O O O O O O O O Hf O O O Hf O Hf O O O O O O Hf O Hf O O Hf Hf Hf O O Hf O O O Hf Hf O O O O Hf O Hf Hf O Hf O Hf O Hf O O Hf Hf O O O Hf O O O Hf Ga O O Sc O O O Ga Sc O", "tags": "0110011100010000110011011111000110010011100000101001011000011110001100111112112222211121222111121121222111221121222211221121212211222112221112121111111111", "positions_angstrom": [[9.02, 7.674, 6.298], [9.04, 8.476, 12.298], [3.423, 6.991, 10.855], [6.569, 7.898, 8.908], [5.704, 0.952, 7.949], [2.567, 8.783, 12.49], [5.181, 8.299, 12.315], [2.831, 1.703, 9.876], [7.184, 9.766, 6.36], [5.627, 4.313, 5.732], [6.888, 3.154, 7.616], [1.149, 2.958, 11.495], [9.786, 10.264, 6.257], [10.114, 6.482, 6.636], [3.222, 9.884, 6.578], [6.782, 3.162, 5.988], [8.48, 8.146, 10.81], [9.884, 5.888, 15.264], [4.653, 4.762, 6.997], [9.652, 3.538, 6.272], [5.679, 5.645, 10.53], [0.88, 7.6, 10.808], [3.261, 10.345, 8.13], [5.824, 2.915, 10.0], [6.597, 4.481, 13.977], [2.026, 6.678, 10.127], [1.701, 10.008, 10.418], [9.484, 5.666, 13.718], [9.175, 4.836, 8.894], [6.327, 1.685, 5.498], [5.993, 0.391, 6.425], [6.883, 10.092, 10.401], [1.263, 8.98, 11.564], [0.166, 2.249, 6.131], [3.303, 5.57, 6.573], [0.1, 4.97, 12.759], [5.41, 5.811, 7.963], [2.508, 6.942, 6.99], [5.402, 6.699, 17.0], [5.287, 4.142, 10.972], [7.681, 8.91, 9.608], [2.224, 7.022, 8.582], [3.272, 8.268, 6.497], [9.987, 6.098, 8.228], [8.67, 9.215, 6.788], [1.891, 0.118, 5.956], [10.367, 9.413, 12.271], [4.352, 3.371, 7.834], [5.876, 0.385, 13.489], [10.084, 5.055, 5.825], [0.534, 0.724, 6.66], [9.62, 4.316, 10.359], [1.067, 7.062, 6.278], [3.164, 1.874, 12.616], [6.492, 3.057, 14.776], [8.748, 9.251, 8.41], [8.274, 3.358, 5.416], [9.363, 3.619, 7.855], [5.638, 2.512, 8.422], [3.696, 3.873, 11.063], [2.203, 9.094, 15.148], [6.294, 9.283, 16.456], [0.431, 4.398, 11.29], [4.597, 10.316, 5.858], [0.81, 0.624, 8.289], [6.348, 6.304, 9.163], [2.703, 2.593, 11.22], [3.724, 7.612, 12.338], [2.168, 0.381, 9.179], [7.698, 5.417, 9.158], [7.877, 9.316, 13.126], [1.506, 5.189, 10.381], [0.399, 7.247, 16.345], [5.532, 3.843, 17.035], [5.293, 1.247, 17.263], [2.043, 0.765, 22.151], [1.904, 10.071, 18.42], [0.332, 3.578, 18.932], [3.792, 7.164, 22.583], [3.792, 9.971, 22.524], [7.291, 9.973, 22.531], [7.294, 1.914, 22.582], [3.793, 4.721, 22.529], [7.319, 3.498, 18.928], [7.51, 0.768, 18.369], [0.144, 6.042, 18.08], [9.033, 4.768, 20.575], [9.081, 8.458, 16.806], [9.042, 7.489, 20.767], [9.042, 0.767, 22.154], [5.541, 10.016, 20.57], [0.656, 2.366, 15.076], [3.544, 6.495, 13.468], [7.147, 2.425, 17.111], [7.503, 5.984, 18.351], [2.043, 6.016, 22.156], [0.287, 8.872, 18.996], [2.072, 3.793, 16.969], [9.032, 10.017, 20.569], [1.094, 8.023, 14.631], [7.29, 4.724, 22.537], [5.542, 4.768, 20.574], [5.544, 0.766, 22.155], [3.724, 6.131, 18.876], [5.456, 5.217, 18.501], [3.822, 9.41, 18.754], [3.792, 1.912, 22.581], [0.293, 3.352, 21.055], [4.039, 6.614, 15.428], [2.068, 5.182, 18.427], [2.04, 4.763, 20.573], [5.79, 5.678, 14.616], [3.794, 8.602, 21.052], [2.043, 2.237, 20.764], [5.543, 7.489, 20.77], [2.04, 10.012, 20.568], [7.139, 10.15, 14.905], [9.086, 4.718, 18.502], [0.29, 9.971, 22.521], [0.294, 7.164, 22.581], [1.641, 9.053, 16.738], [2.159, 0.03, 14.529], [0.293, 8.601, 21.051], [3.694, 2.48, 15.077], [7.293, 3.357, 21.058], [9.074, 9.872, 18.383], [7.294, 7.165, 22.584], [3.793, 3.353, 21.055], [7.992, 1.063, 15.749], [0.475, 2.471, 17.014], [0.294, 1.912, 22.58], [9.041, 6.018, 22.158], [5.545, 2.239, 20.769], [7.219, 8.73, 18.875], [5.704, 10.105, 18.347], [5.544, 6.017, 22.159], [9.043, 2.241, 20.767], [0.292, 4.722, 22.526], [2.314, 6.331, 16.531], [3.802, 2.656, 17.132], [3.802, 3.597, 18.946], [2.043, 7.486, 20.766], [10.434, 0.713, 17.896], [7.292, 8.606, 21.055], [2.13, 1.781, 14.27], [9.043, 3.354, 16.979], [8.122, 4.801, 13.591], [5.024, 2.195, 13.668], [9.194, 7.12, 13.091], [3.732, 8.532, 15.248], [2.352, 1.306, 17.568], [6.242, 9.692, 12.048], [7.213, 7.529, 17.184], [5.828, 3.868, 12.524]]}, "structure_after_r2SCAN": {"cell_angstrom": [10.5, 10.5, 28.0], "elements": "O Si O O O O O O O O O O O Si Si Si O O Si Si O O O O Si Si O Si Si O Si O Si O O O O Si O Si Si O O O Si O O O O O Si O O O O O O O Si O Si O Si O O Si Si Si Si O O O Hf O O Hf Hf O O O O O O O O O O O O Hf O O O Hf O Hf O O O O O O Hf O Hf O O Hf Hf Hf O O Hf O O O Hf Hf O O O O Hf O Hf Hf O Hf O Hf O Hf O O Hf Hf O O O Hf O O O Hf Ga O O Sc O O O Ga Sc O", "tags": "0110011100010000110011011111000110010011100000101001011000011110001100111112112222211121222111121121222111221121222211221121212211222112221112121111111111", "positions_angstrom": [[9.02, 7.674, 6.298], [9.146, 8.405, 12.227], [3.49, 6.898, 10.792], [6.569, 7.898, 8.908], [5.704, 0.952, 7.949], [2.716, 8.701, 12.425], [5.316, 8.161, 12.225], [2.858, 1.718, 9.802], [7.184, 9.766, 6.36], [5.627, 4.313, 5.732], [6.888, 3.154, 7.616], [1.197, 2.909, 11.447], [9.786, 10.264, 6.257], [10.114, 6.482, 6.636], [3.222, 9.884, 6.578], [6.782, 3.162, 5.988], [8.558, 8.105, 10.745], [9.961, 5.846, 15.2], [4.653, 4.762, 6.997], [9.652, 3.538, 6.272], [5.706, 5.633, 10.529], [0.958, 7.552, 10.813], [3.261, 10.345, 8.13], [5.841, 2.897, 9.991], [6.73, 4.396, 13.883], [2.071, 6.618, 10.108], [1.759, 10.004, 10.434], [9.587, 5.603, 13.651], [9.175, 4.836, 8.894], [6.327, 1.685, 5.498], [5.993, 0.391, 6.425], [6.928, 10.074, 10.397], [1.373, 8.928, 11.559], [0.166, 2.249, 6.131], [3.303, 5.57, 6.573], [0.239, 4.942, 12.718], [5.41, 5.811, 7.963], [2.508, 6.942, 6.99], [5.569, 6.631, 16.876], [5.318, 4.13, 10.955], [7.702, 8.89, 9.6], [2.224, 7.022, 8.582], [3.272, 8.268, 6.497], [9.987, 6.098, 8.228], [8.67, 9.215, 6.788], [1.891, 0.118, 5.956], [10.472, 9.343, 12.264], [4.352, 3.371, 7.834], [5.974, 0.283, 13.475], [10.084, 5.055, 5.825], [0.534, 0.724, 6.66], [9.643, 4.31, 10.353], [1.067, 7.062, 6.278], [3.27, 1.797, 12.5], [6.626, 2.956, 14.656], [8.748, 9.251, 8.41], [8.274, 3.358, 5.416], [9.363, 3.619, 7.855], [5.638, 2.512, 8.422], [3.726, 3.872, 11.044], [2.345, 8.992, 14.983], [6.443, 9.183, 16.332], [0.485, 4.351, 11.244], [4.597, 10.316, 5.858], [0.81, 0.624, 8.289], [6.348, 6.304, 9.163], [2.756, 2.575, 11.164], [3.847, 7.503, 12.266], [2.168, 0.381, 9.179], [7.698, 5.417, 9.158], [7.982, 9.241, 13.038], [1.54, 5.126, 10.297], [0.541, 7.196, 16.244], [5.684, 3.756, 16.888], [5.448, 1.154, 17.131], [2.22, 0.665, 21.985], [2.07, 9.977, 18.264], [0.506, 3.487, 18.769], [3.97, 7.064, 22.417], [3.969, 9.871, 22.358], [7.468, 9.873, 22.365], [7.471, 1.814, 22.416], [3.97, 4.622, 22.363], [7.488, 3.41, 18.773], [7.663, 0.674, 18.244], [0.304, 5.96, 17.951], [9.21, 4.668, 20.409], [9.225, 8.424, 16.614], [9.219, 7.39, 20.602], [9.219, 0.668, 21.988], [5.718, 9.916, 20.404], [0.785, 2.266, 14.938], [3.681, 6.37, 13.38], [7.301, 2.332, 16.988], [7.68, 5.888, 18.181], [2.22, 5.916, 21.99], [0.449, 8.765, 18.817], [2.242, 3.707, 16.802], [9.209, 9.917, 20.404], [1.241, 7.9, 14.497], [7.468, 4.624, 22.371], [5.719, 4.668, 20.408], [5.721, 0.667, 21.989], [3.892, 6.033, 18.714], [5.626, 5.13, 18.349], [3.985, 9.309, 18.6], [3.97, 1.812, 22.415], [0.471, 3.253, 20.89], [4.182, 6.54, 15.336], [2.234, 5.086, 18.269], [2.218, 4.664, 20.407], [5.952, 5.604, 14.531], [3.972, 8.502, 20.887], [2.221, 2.138, 20.598], [5.72, 7.389, 20.604], [2.217, 9.913, 20.402], [7.321, 10.055, 14.822], [9.259, 4.629, 18.341], [0.468, 9.872, 22.355], [0.471, 7.064, 22.415], [1.8, 8.977, 16.576], [2.268, -0.069, 14.372], [0.47, 8.501, 20.886], [3.819, 2.377, 14.953], [7.47, 3.258, 20.892], [9.236, 9.793, 18.233], [7.471, 7.066, 22.418], [3.971, 3.253, 20.889], [8.162, 0.972, 15.645], [0.636, 2.377, 16.872], [0.472, 1.813, 22.414], [9.219, 5.918, 21.993], [5.722, 2.14, 20.604], [7.403, 8.626, 18.713], [5.867, 9.999, 18.193], [5.721, 5.917, 21.994], [9.22, 2.141, 20.602], [0.469, 4.622, 22.361], [2.46, 6.259, 16.411], [3.96, 2.561, 16.992], [3.963, 3.506, 18.794], [2.22, 7.387, 20.6], [10.6, 0.619, 17.747], [7.47, 8.507, 20.89], [2.258, 1.681, 14.146], [9.206, 3.258, 16.838], [8.26, 4.688, 13.49], [5.153, 2.1, 13.564], [9.26, 7.039, 13.006], [3.884, 8.451, 15.101], [2.51, 1.221, 17.438], [6.311, 9.612, 12.031], [7.394, 7.426, 17.012], [5.916, 3.818, 12.463]]}, "run_times": ["melt and quench of 2 cells with the learned potential PET-MAD, 64 runs (154 atoms): 1,962 to 5,348 s each on 4 vCPUs (AMD EPYC, Intel Xeon).", "r²SCAN relaxation, 128 runs (154 atoms): 89 to 797 s each on 16 vCPUs (AMD EPYC, Intel Xeon).", "HSE06 single point, 4 runs (154 atoms): 390 to 873 s each on 16 vCPUs (AMD EPYC, Intel Xeon)."]}